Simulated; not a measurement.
{"formula": "Rb7NbAs4", "space_group": "Pmn2_1", "property": "electric field gradients and quadrupole couplings", "method": {"name": "r²SCAN+rVV10", "program": "dft", "known_error": "In our tests on 74 crystals, 83 quadrupole couplings of various elements lay typically 10% from the measured ones, and within 25% four times in five, though small ones can be far off."}, "notes": ["The gradients are for atoms at rest. Vzz is the tensor's principal value of largest size. A coupling is the size of eQVzz/h, for the isotope's tabulated quadrupole moment Q (Stone, IAEA, INDC(NDS)-0833, 2021). A site's number counts its element's sites in the structure's order.", "The remaining notes are on the crystal's structure and ground state.", "The gap in r²SCAN+rVV10 is typically 20 to 30% too narrow, by our tests."], "caution": "Some of these results are doubtful; see the notes after them.", "structure": {"cell": {"a": 10.504, "b": 9.487, "c": 8.528}, "sites": [["Rb", "2a", 0, 0.0385, 0], ["Rb", "2a", 0, 0.3439, 0.2059], ["Rb", "2a", 0, 0.9107, 0.4694], ["Rb", "4b", 0.208, 0.5337, 0.4896], ["Rb", "4b", 0.2116, 0.1675, 0.6647], ["Nb", "2a", 0, 0.6787, 0.8676], ["As", "2a", 0, 0.423, 0.7921], ["As", "2a", 0, 0.6868, 0.1591], ["As", "4b", 0.199, 0.8068, 0.7747]], "relaxed_in": "r²SCAN+rVV10", "starting_structure": "a measured one from the Crystallography Open Database"}, "values": {"sites": {"Rb1": {"Vzz_1e21_V_per_m2": -3.37, "asymmetry": 0.8, "isotope": "87Rb", "quadrupole_coupling_size_MHz": 10.9, "highest_NQR_line_MHz": 5.99}, "Rb2": {"Vzz_1e21_V_per_m2": 5.41, "asymmetry": 0.24, "isotope": "87Rb", "quadrupole_coupling_size_MHz": 17.5, "highest_NQR_line_MHz": 8.82}, "Rb3": {"Vzz_1e21_V_per_m2": -5.56, "asymmetry": 0.85, "isotope": "87Rb", "quadrupole_coupling_size_MHz": 17.9, "highest_NQR_line_MHz": 9.99}, "Rb4": {"Vzz_1e21_V_per_m2": -7.6, "asymmetry": 0.38, "isotope": "87Rb", "quadrupole_coupling_size_MHz": 24.5, "highest_NQR_line_MHz": 12.6}, "Rb5": {"Vzz_1e21_V_per_m2": 3.78, "asymmetry": 0.07, "isotope": "87Rb", "quadrupole_coupling_size_MHz": 12.2, "highest_NQR_line_MHz": 6.1}, "Nb": {"Vzz_1e21_V_per_m2": 1.3, "asymmetry": 0.58, "isotope": "93Nb", "quadrupole_coupling_size_MHz": 10.0, "highest_NQR_line_MHz": 1.63}, "As1": {"Vzz_1e21_V_per_m2": 4.26, "asymmetry": 0.57, "Vzz_axis": "at 87° to its shortest bond (to Nb)", "isotope": "75As", "quadrupole_coupling_size_MHz": 32.0, "highest_NQR_line_MHz": 16.9}, "As2": {"Vzz_1e21_V_per_m2": -3.63, "asymmetry": 0.18, "Vzz_axis": "towards a neighbouring Nb", "isotope": "75As", "quadrupole_coupling_size_MHz": 27.3, "highest_NQR_line_MHz": 13.7}, "As3": {"Vzz_1e21_V_per_m2": -2.1, "asymmetry": 0.95, "Vzz_axis": "towards a neighbouring Nb", "isotope": "75As", "quadrupole_coupling_size_MHz": 15.8, "highest_NQR_line_MHz": 9.01}}}, "ground_state": {"method": "r²SCAN+rVV10", "program": "dft", "energy_above_hull_meV_per_atom": 0, "magnetic_order": "none"}, "notes_on_the_results": {"notes": ["By Löwdin's projections, As1's p orbital along the axis of Vzz holds 1.51 electrons, and the two across it 1.47 each on average; As2's p orbital along the axis of Vzz holds 1.42 electrons, and the two across it 1.52 each on average; As3's p orbital along the axis of Vzz holds 1.42 electrons, and the two across it 1.52 each on average. These counts move charge from anions to cations, so they compare only between sites with like neighbours, and to about 0.03 electron. In our tests an imbalance of under 0.2 electron followed the gradient poorly.", "Where the asymmetry is near 1, Vzz's sign and axis say little."]}, "run_times": {"this_property": ["r²SCAN+rVV10 single point with electric field gradients (24 atoms, 54 k-points): 37 s on 16 vCPUs (AMD EPYC).", "r²SCAN+rVV10 single point (24 atoms, 54 k-points): 65 s on 16 vCPUs (AMD EPYC).", "Together these used 27 vCPU-minutes."]}}